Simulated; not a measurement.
{"formula": "SrCaAuP", "space_group": "F-43m", "property": "relaxed structure and formation energy", "method": {"name": "r²SCAN", "program": "our DFT code", "known_error": "On compounds other than oxides and halides in our tests, it missed measured formation enthalpies by 0.06 eV per atom and volumes by 1.6% on average. Its competing phases and elements may have used any of our builds. Put on one zero, their energies agreed within 0.13 meV per atom in nine of ten, but about one magnetic run in fifty ended in another state."}, "notes": ["A learned potential took the relaxation's first steps, and DFT finished it. No distortion of lower symmetry was looked for, except any that an order of spins or orbitals brings, so the crystal may be unstable against one.", "The values with spin–orbit coupling rest on a further run, with no atom moved. All the others leave it out. In our tests on six compounds, our DFT code and VASP differed by 0.01 eV per atom on average in the coupling's effect on the formation energy.", "The hull is built from a list of measured and predicted phases of these elements, in the same method. Most of those were relaxed by a learned potential and then loosely by DFT, which in a few left the potential's cell as it was.", "In our tests the cohesive energies of 22 transition metals missed by 0.4 eV per atom on average, and a compound carries its elements' errors in proportion.", "The formation energy is relative to fcc Sr (ferromagnetic in r²SCAN, unlike the real metal; the moments lower that metal by about 8 meV per Sr atom), fcc Ca, fcc Au and black P (measured enthalpies usually start from red P or else from white P, which lies higher).", "Our list of phases has no other structure of this formula, so none was compared."], "structure": {"cell": {"a": 7.328}, "sites": [["Sr", "4a", 0, 0, 0], ["Ca", "4b", 0.5, 0.5, 0.5], ["Au", "4c", 0.25, 0.25, 0.25], ["P", "4d", 0.75, 0.75, 0.75]], "relaxed_in": "r²SCAN", "before_relaxation": {"source": "a calculated one from the Alexandria database", "space_group": "F-43m", "cell": {"a": 7.367}, "sites": [["Sr", "4a", 0, 0, 0], ["Ca", "4b", 0.5, 0.5, 0.5], ["Au", "4c", 0.25, 0.25, 0.25], ["P", "4d", 0.75, 0.75, 0.75]]}}, "values": {"formation_energy_eV_per_atom": -1.018, "energy_above_hull_meV_per_atom": 124, "cohesive_energy_eV_per_atom": 3.69, "band_gap_eV": 0.72, "gap_is_direct": false, "least_direct_gap_eV": 1.05, "density_g_per_cm3": 6.0, "volume_Å3_per_atom": 24.6, "magnetic_order": "none", "formation_energy_with_spin_orbit_eV_per_atom": -1.0, "band_gap_with_spin_orbit_eV": 0.63, "least_direct_gap_with_spin_orbit_eV": 0.63, "dimensions_of_bonding": 3, "is_polar": false, "nearest_neighbours_Å": {"Ca–Au": 3.17, "Sr–Au": 3.17, "Sr–P": 3.17}, "neighbours": {"Sr": "4 Au at 3.17 Å, 4 P at 3.17 Å and 6 Ca at 3.66 Å [SrP₄ tetrahedron]", "Ca": "4 Au at 3.17 Å, 4 P at 3.17 Å and 6 Sr at 3.66 Å [CaP₄ tetrahedron]", "Au": "4 Ca at 3.17 Å and 4 Sr at 3.17 Å", "P": "4 Sr at 3.17 Å and 4 Ca at 3.17 Å [PSr₄Ca₄ cube]"}, "lowest_mixture_of_other_formulas": [{"formula": "SrCa2P2", "space_group": "P-3m1", "share_of_atoms": 0.625, "formation_energy_eV_per_atom": -1.351, "structure_is_from": "Alexandria"}, {"formula": "SrAu2", "space_group": "Imma", "share_of_atoms": 0.375, "formation_energy_eV_per_atom": -0.793, "structure_is_from": "the Materials Project"}], "energy_above_that_mixture_meV_per_atom": 124}, "notes_on_the_results": {"notes": ["Through its 4 P, Sr shares edges with 6 Ca, and corners with 12 Sr (Sr–P–Sr 109°) and 4 Ca. Through its 4 P, Ca shares edges with 6 Sr, and corners with 4 Sr and 12 Ca (Ca–P–Ca 109°). That count leaves out Au.", "No moments survive from a start with parallel spins.", "The band gap is indirect, from L to a point near k = (0.42, 0.02, 0.02). The least direct gap lies at L. Here k is in the reciprocal axes of the conventional cell.", "At its size, the gap in r²SCAN is typically 20 to 40% too narrow, by our tests, and can be under half the real one."]}, "run_times": {"relaxation_and_ground_state": ["The learned potential PET-MAD, first guess at the structure, which DFT may not use (4 atoms): 11 s on 4 vCPUs (AMD EPYC).", "Our DFT code, r²SCAN single point, 4 runs (4 atoms): from 4 s (5×5×5 k-mesh) to 7 s (8×8×8 k-mesh) on 4 vCPUs (AMD EPYC), summing to 23 s.", "Our DFT code, r²SCAN relaxation (4 atoms, 6×6×6 k-mesh, 4 steps): 8 s on 4 vCPUs (AMD EPYC).", "Our DFT code, r²SCAN single point with band energies, 3 runs (4 atoms, 6×6×6 k-mesh): from 6 s (bands at 23 k-points) to 8 s (bands at 70 k-points) on 4 vCPUs (AMD EPYC), summing to 20 s.", "Our DFT code, r²SCAN+SOC single point with band energies (4 atoms, 5×5×5 k-mesh, bands at 9 k-points): 9 s on 4 vCPUs (AMD EPYC).", "Together these used 4.7 vCPU-minutes."]}}